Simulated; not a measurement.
{"formula": "Na3Sc2TiS6", "space_group": "C2/m", "property": "altermagnetism and spin splitting", "method": {"name": "r²SCAN", "program": "dft", "known_error": "Its classing of a given order agreed with a second analysis for all 137 antiferromagnets in our tests, so it is as sure as the calculated order and structure."}, "notes": ["These values belong to the calculated collinear order, which may well not be the real one, and another order would have others.", "The remaining notes are on the crystal's structure and ground state.", "r²SCAN can choose the wrong magnetic order, or give one to a crystal that really has none."], "caution": "The crystal's structure or ground state is in some doubt; see the notes after the results.", "values": {"is_altermagnet": false, "largest_spin_moment_within_a_sphere_μB": 0.76}, "structure": {"cell": {"a": 6.434, "b": 11.162, "c": 6.898, "beta": 107.88}, "sites": [["Na", "2a", 0, 0, 0], ["Na", "4g", 0, 0.3325, 0], ["Sc", "4h", 0, 0.1691, 0.5], ["Ti", "2d", 0, 0.5, 0.5], ["S", "4i", 0.247, 0, 0.7124], ["S", "8j", 0.237, 0.3363, 0.717]], "relaxed_in": "r²SCAN", "starting_structure": "a calculated one from the Alexandria database"}, "ground_state": {"method": "r²SCAN", "program": "dft", "energy_above_hull_meV_per_atom": 13, "magnetic_order": "antiferromagnetic"}, "notes_on_the_results": {"notes": ["In the calculated order, spins are opposed in 2/3 of the Ti–Ti pairs at 6.44 Å and in none at 6.90 Å. The real crystal's pattern can be another.", "It isn't an altermagnet, since a translation takes one spin's atoms to the other's, which makes the two spins' bands the same at every k-point. None of the orders that were searched is one.", "The remaining notes are on the crystal's structure and ground state.", "Without a U, the gap in r²SCAN of a compound with moments on an open d shell can be several times too narrow."]}}